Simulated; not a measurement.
{"property": "formation energy and charge levels of a defect in a 2D semiconductor or insulator", "host": "monolayer MoSe₂ (2H)", "formula": "MoSe2", "defect": "Zn on a site of Mo", "symbol": "Zn_Mo", "series": ["Atoms on a site of Mo, in monolayer MoSe₂, with what is put in changing", "Monolayers with Zn on the site of a cation, with the host changing"], "method": "Plane-wave PAW DFT in our DFT code, on a free-standing monolayer that repeats only in its plane, with no symmetry and no vibrations. r²SCAN+rVV10 made 91 rough relaxations in a cell of 48 sites at one k-point, from different sites, remade bonds, random moves and net spins, and from the lowest neutral shapes among 120 relaxations in the learned potential PET-MAD and in another. r²SCAN+rVV10 relaxed the lowest few at each charge in the main cell of 108 sites at Γ, and HSE06, which has no dispersion here, relaxed the lowest few of those, and each charge's shape at the next. r²SCAN+rVV10 also tried HSE06's lowest. rev-vdW-DF2 relaxed only r²SCAN+rVV10's lowest, or failing that HSE06's. Each of these three functionals has its own lattice, which is held. Forces were brought under 0.025 eV/Å. The charges from −2 to +2 were tried. The screened hybrid is a single point on HSE06's structure. It is r²SCAN with a share of exact exchange that follows the sheet's calculated screening, from 6% at short range to 100% at long range. Spin–orbit coupling is only in the values that name it, which are single points with any moment along the normal. Each listed charge's lowest state in the main cell was tested by our DFT code's search for lower electronic states. A charged cell is corrected to a lone defect by our own form of the dielectric-slab correction (after Komsa and others, Phys. Rev. X 4, 031044), with r²SCAN+rVV10's static polarisabilities and the far atoms' potentials. The large cell has 243 sites.", "lab_check_and_known_error": "This kind missed its lab check for levels, sites and ionisation energies, and passed it for the type of doping. The levels were measured by tunnelling in Mo and W dichalcogenides on substrates, while these sheets are free, and are themselves uncertain by 0.1 to 0.35 eV. With spin–orbit shifts added, HSE06's one-electron levels missed 21 measured depths by 0.30 eV on average (14% of the gap, against a mark of 10%), mostly by being shallower, and ordered 87% of clearly different pairs rightly. Its charge transition levels missed 12 by 0.29 eV (15%), the screened hybrid's by 0.27 (14%), and both ordered only 55% rightly. HSE06 had the measured type of doping in 24 of 26 cases, and the site, shape or spin in 10 of 14, some of them measured on thicker crystals, and two hosts' ionisation energies missed by 3% on average. Before doubtful measurements were set aside those were 25 of 29, 10 of 15 and, for three hosts, 6%. No formation energy was checked against a measurement. In r²SCAN+rVV10, and mostly in Mo and W dichalcogenides, a cell about twice as large moved formation energies and levels by 0.02 eV on average (under 1% of the mean energy or gap), though a shallow carrier's can move by 0.2. In that functional VASP repeated 49 formation energies to 0.02 eV on average (0.7% of their mean size), and 99 levels to under 0.01 eV (0.3% of the gap). In 59 cases from across this kind, a search with three times the starts found an HSE06 state that was over 0.1 eV lower (4% of a typical gap) at 10 of 195 charges, by up to 0.85 eV, though at none in a Mo or W dichalcogenide.", "definitions": "A defect counts as named while its guests stay near their sites and no other atom leaves its own by most of a bond. Other defects of the same atoms, such as swaps, weren't searched in full. Charge transition levels are thermodynamic, between the lowest shapes and spins found at each charge, and include the weakly screened energy of charging a sheet in vacuum. Of the band gaps, only the screened hybrid's and G₀W₀'s have that energy too, so a level just beyond another method's edge (a negative depth) can be inside a free sheet's gap. The screened hybrid's depths can be a few tenths of an eV too large, as its gap is mostly wider than G₀W₀'s and lacks spin–orbit coupling. A substrate or a dielectric would narrow the gap, and make donors and acceptors shallower. A carrier spreads over the cell if its mean weight on the outer half of the atoms is over 60% of that on all. A charge that is only such a carrier isn't counted, and a method that doesn't hold a charge has no value for its levels. A defect that is positive at mid-gap acts as a donor, and one that is negative as an acceptor, while a neutral one may still be a deep trap. There two charges are given where a level lies within 0.1 eV, and a neutral defect's spread carrier counts as given up. The screening length is 2π times the in-plane polarisability. One-electron levels are Kohn–Sham eigenvalues above that method's valence band, aligned by the far atoms with no charge correction. They're among the ten bands on either side of the last filled one, less those that spread over the cell. Without spin or spin–orbit coupling each holds two electrons. HSE06's solid reservoirs have r²SCAN+rVV10's cells, which are scaled to its own minimum unless they hold layers, chains or molecules. In a limit that is rich in one of the host's elements, the monolayer sets the other's, and no further compound is considered. A method in which the monolayer is unstable against its elements has no such limits. Heights count from the bent sheet, and nearest atoms are in Å from the defect's middle, with z along the normal. Moments are Hirshfeld's. A small v is a vacancy.", "notes": ["Zn_Mo(+1) has another spin within 0.05 eV in HSE06, so its spin is undecided.", "Zn_Mo(0) is counted, in r²SCAN+rVV10 and the runs that start from it, with another shape. There: One Zn lies 0.51 Å along the normal and 0.14 Å sideways from a site of Mo, with 4 Se at 2.44 (×3) and 2.54 Å and 2 Mo at 3.27 and 3.29 Å. From it, that site's other neighbours are 2 Se at 3.01 and 3.06 Å.", "Zn_Mo(0) has another spin within 0.05 eV in HSE06, so its spin is undecided.", "Zn_Mo(-2) has another spin within 0.05 eV in HSE06, so its spin is undecided.", "Zn_Mo(-2) has opposed moments in HSE06, which favours them, so it may be a broken-symmetry stand-in for the true spin state. Its largest moment is 0.5 μB there, and 0.5 in r²SCAN+rVV10.", "In r²SCAN+rVV10 the level to the charge +2 lies well inside the valence band, and isn't listed.", "In HSE06 the charge +1 is stable over less than 0.15 eV, which is within the method's error.", "In the screened hybrid the charge -2 is stable over less than 0.15 eV, which is within the method's error."], "host_values": {"lattice_constants_Å": {"HSE06": [3.281], "r²SCAN+rVV10": [3.304], "rev-vdW-DF2": [3.304]}, "bonds_in_HSE06_Å": {"Mo–Se": [2.51]}, "band_gap_eV": {"HSE06": 1.98, "screened hybrid": 2.44, "r²SCAN+rVV10": 1.57, "rev-vdW-DF2": 1.49, "r²SCAN+rVV10 with spin–orbit coupling": 1.46, "G₀W₀ from r²SCAN, on HSE06's structure": 2.18}, "valence_band_from_the_vacuum_eV": {"HSE06": -5.72, "screened hybrid": -5.99, "r²SCAN+rVV10": -5.58, "rev-vdW-DF2": -5.53, "r²SCAN+rVV10 with spin–orbit coupling": -5.48}, "static_screening_length_in_r²SCAN+rVV10_Å": 49.5, "carriers_trapped_by_the_perfect_sheet": {"about": "In the same cells and methods, the sheet with no defect was searched for a pair of holes or of electrons that traps itself, from joined atoms and broken bonds, and in HSE06 for a single carrier, from a few distortions. A positive depth means that they are lower trapped than in the band, and a negative one that the state is metastable. No barrier to trapping was calculated, and none of this was checked against a measurement.", "states": [{"carriers": "an electron", "structure_in_HSE06": "No bond is made or broken. The largest moment is 0.53 μB, on Mo.", "transition": "(0/-1)", "below_the_conduction_band_eV": {"HSE06": -0.29, "screened hybrid": -0.07}}]}, "formation_energy_eV_per_formula_unit": {"HSE06": -2.31, "r²SCAN+rVV10": -2.05, "rev-vdW-DF2": -1.85}}, "formation_energy_when_neutral_eV": {"caution": "Some of these results are doubtful; see the notes after them.", "from hcp Zn and bcc Mo": {"HSE06": 4.84, "r²SCAN+rVV10": 4.5, "rev-vdW-DF2": 4.51, "r²SCAN+rVV10 in the large cell": 4.51}, "on the two limits": "They are lower bounds, since a guest's own compounds with the host's elements may form first, which can raise them by several eV.", "Mo-rich, with Zn from hcp Zn": {"HSE06": 4.84, "r²SCAN+rVV10": 4.5, "rev-vdW-DF2": 4.51}, "Se-rich, with Zn from hcp Zn": {"HSE06": 2.53, "r²SCAN+rVV10": 2.45, "rev-vdW-DF2": 2.66}, "notes_on_the_results": {"caution": ["At the charge 0, r²SCAN+rVV10 has another shape or spin than HSE06, and rev-vdW-DF2 starts from that."]}}, "charge_with_the_Fermi_level_at_mid_gap": {"HSE06": "-1", "screened hybrid": "0 or -1", "r²SCAN+rVV10": "0 or -1", "rev-vdW-DF2": "0 or -1"}, "charges_stable_within_the_gap": {"HSE06": [1, 0, -1], "screened hybrid": [1, 0, -1, -2]}, "charge_transition_levels": [{"transition": "(+1/0)", "caution": "Some of these results are doubtful; see the notes after them.", "from_the_vacuum_eV": {"HSE06": -5.61, "screened hybrid": -5.6, "r²SCAN+rVV10": -5.58, "rev-vdW-DF2": -5.52, "r²SCAN+rVV10 with spin–orbit coupling": -5.57, "r²SCAN+rVV10 in the large cell": -5.6}, "above_the_valence_band_eV": {"HSE06": 0.12, "screened hybrid": 0.39, "r²SCAN+rVV10": 0.0, "rev-vdW-DF2": 0.01, "r²SCAN+rVV10 with spin–orbit coupling": -0.09, "r²SCAN+rVV10 in the large cell": -0.02}, "below_the_conduction_band_eV": {"HSE06": 1.86, "screened hybrid": 2.05, "r²SCAN+rVV10": 1.57, "rev-vdW-DF2": 1.48, "r²SCAN+rVV10 with spin–orbit coupling": 1.55, "r²SCAN+rVV10 in the large cell": 1.59}, "notes_on_the_results": {"caution": ["At the charge 0, r²SCAN+rVV10 has another shape or spin than HSE06, and rev-vdW-DF2 starts from that."]}}, {"transition": "(0/-1)", "caution": "Some of these results are doubtful; see the notes after them.", "from_the_vacuum_eV": {"HSE06": -4.84, "screened hybrid": -4.84, "r²SCAN+rVV10": -4.84, "rev-vdW-DF2": -4.77, "r²SCAN+rVV10 with spin–orbit coupling": -4.83, "r²SCAN+rVV10 in the large cell": -4.85}, "above_the_valence_band_eV": {"HSE06": 0.88, "screened hybrid": 1.15, "r²SCAN+rVV10": 0.74, "rev-vdW-DF2": 0.77, "r²SCAN+rVV10 with spin–orbit coupling": 0.65, "r²SCAN+rVV10 in the large cell": 0.73}, "below_the_conduction_band_eV": {"HSE06": 1.09, "screened hybrid": 1.29, "r²SCAN+rVV10": 0.83, "rev-vdW-DF2": 0.73, "r²SCAN+rVV10 with spin–orbit coupling": 0.81, "r²SCAN+rVV10 in the large cell": 0.84}, "notes_on_the_results": {"caution": ["At the charge 0, r²SCAN+rVV10 has another shape or spin than HSE06, and rev-vdW-DF2 starts from that."]}}, {"transition": "(-1/-2)", "caution": "Some of these results are doubtful; see the notes after them.", "from_the_vacuum_eV": {"HSE06": -3.68, "screened hybrid": -3.67, "r²SCAN+rVV10": -3.72, "rev-vdW-DF2": -3.8, "r²SCAN+rVV10 with spin–orbit coupling": -3.72, "r²SCAN+rVV10 in the large cell": -3.75}, "above_the_valence_band_eV": {"HSE06": 2.05, "screened hybrid": 2.31, "r²SCAN+rVV10": 1.86, "rev-vdW-DF2": 1.74, "r²SCAN+rVV10 with spin–orbit coupling": 1.76, "r²SCAN+rVV10 in the large cell": 1.83}, "below_the_conduction_band_eV": {"HSE06": -0.07, "screened hybrid": 0.12, "r²SCAN+rVV10": -0.29, "rev-vdW-DF2": -0.24, "r²SCAN+rVV10 with spin–orbit coupling": -0.3, "r²SCAN+rVV10 in the large cell": -0.26}, "notes_on_the_results": {"caution": ["In the screened hybrid the perfect sheet's own level for trapped electrons is deeper than this one or within 0.2 eV of it, so in this step the defect holds them little better, if at all."]}}], "agreement_of_the_methods": "HSE06, r²SCAN+rVV10 and rev-vdW-DF2 agree on the sign of the formation energy from the elements, and span 0.34 eV, or 7% of the largest. HSE06, screened hybrid, r²SCAN+rVV10 and rev-vdW-DF2 agree on its charge at mid-gap, though a level lies close to there. From the vacuum, the 4 functionals' (+1/0) levels span 0.09 eV, or 5% of HSE06's gap. From the vacuum, the 4 functionals' (0/-1) levels span 0.07 eV, or 4% of HSE06's gap. From the vacuum, the 4 functionals' (-1/-2) levels span 0.13 eV, or 7% of HSE06's gap.", "states": [{"charge": 1, "method": "HSE06", "net_spin_μB": 1, "structure": "One Zn lies 0.55 Å along the normal and 0.16 Å sideways from a site of Mo, with 5 Se at 2.45 (×3) and 2.71 (×2) Å and 2 Mo at 3.28 Å. From it, that site's other neighbours are 1 Se at 3.25 Å.", "largest_moments_μB": ["Mo 0.44", "Mo 0.44", "Mo -0.05"], "Bader_charges_e": ["Zn +0.82"], "one_electron_levels_in_the_gap_eV": {"HSE06": ["0.07: up, filled, 67% on Mo, 31% on Se", "0.81 (×2): up, empty, 64% on Mo, 34% on Se", "1.76: up, empty, 76% on Mo, 24% on Se", "0.82 (×2): down, empty, 63% on Mo, 36% on Se", "1.17: down, empty, 67% on Mo, 29% on Se"], "r²SCAN+rVV10 with spin–orbit coupling": ["0.04: filled", "0.34 (×2): empty", "0.37: empty", "0.41: empty", "0.64: empty", "1.27: empty", "1.41: empty"]}, "charge_correction_eV": 0.68, "nearest_atoms": ["Zn 0.00 0.00 0.63", "Se -0.13 1.77 -1.42", "Se 1.47 -1.01 -1.42", "Se 1.74 -1.17 1.89", "Se -0.14 2.09 1.90", "Se -1.94 -1.12 1.64", "Se -1.96 -1.14 -1.70", "Mo 1.55 2.85 0.14", "Mo 3.24 -0.09 0.14", "Mo 1.59 -2.97 0.05", "Mo -1.77 2.86 0.06", "Mo -3.53 -0.15 -0.06", "Mo -1.89 -2.99 -0.06", "Se 3.19 1.84 1.76"], "next_states_found": [{"higher_by_eV": {"HSE06": 0.0}, "net_spin_μB": 1, "structure": "One Zn lies 0.06 Å sideways from a site of Mo, with 6 Se at 2.60 (×2) and 2.63 (×4) Å."}, {"higher_by_eV": {"HSE06": 0.05}, "net_spin_μB": 3, "structure": "One Zn lies 0.21 Å sideways from a site of Mo, with 6 Se at 2.58 (×4) and 2.62 (×2) Å and 2 Mo at 3.18 Å."}]}, {"charge": 0, "method": "HSE06", "net_spin_μB": 2, "structure": "One Zn lies 0.05 Å sideways from a site of Mo, with 6 Se at 2.62 Å.", "largest_moments_μB": ["Mo 0.49", "Mo 0.49", "Mo 0.41", "Mo 0.41", "Mo 0.05", "Mo -0.05", "Mo 0.05"], "Bader_charges_e": ["Zn +0.86"], "one_electron_levels_in_the_gap_eV": {"HSE06": ["0.00: up, filled, 84% on Se, 11% on Mo, 5% on Zn", "0.12: up, filled, 85% on Se, 10% on Mo, 5% on Zn", "0.16 (×2): up, filled, 66% on Mo, 32% on Se", "0.89: up, empty, 64% on Mo, 33% on Se", "1.74: up, empty, 75% on Mo, 25% on Se", "0.06: down, filled, 84% on Se, 11% on Mo, 5% on Zn", "0.22: down, filled, 85% on Se, 10% on Mo, 5% on Zn", "0.98: down, empty, 62% on Mo, 35% on Se", "1.19: down, empty, 67% on Mo, 31% on Se", "1.43: down, empty, 69% on Mo, 27% on Se"], "r²SCAN+rVV10 with spin–orbit coupling": ["0.11: filled", "0.15: filled", "0.50: empty", "0.59: empty", "0.71: empty", "0.84: empty", "1.27: empty"]}, "nearest_atoms": ["Zn 0.00 0.00 0.00", "Se 1.74 -1.00 -1.66", "Se 1.74 -1.00 1.66", "Se 0.07 2.02 1.67", "Se -1.72 -1.07 1.67", "Se 0.07 2.02 -1.67", "Se -1.72 -1.07 -1.67", "Mo -1.55 2.93 0.00", "Mo -3.32 -0.12 0.00", "Mo 1.73 -2.92 0.00", "Mo 3.39 -0.04 0.00", "Mo 1.73 2.93 0.00", "Mo -1.67 -2.97 0.00"], "next_states_found": [{"higher_by_eV": {"HSE06": 0.01}, "net_spin_μB": 0, "structure": "One Zn lies 0.07 Å sideways from a site of Mo, with 6 Se at 2.61 Å and 2 Mo at 3.31 Å. Its moments are opposed (a broken-symmetry state), so this isn't a true gap between multiplets."}, {"higher_by_eV": {"HSE06": 0.06}, "net_spin_μB": 4, "structure": "One Zn lies 0.19 Å sideways from a site of Mo, with 6 Se at 2.56 (×4) and 2.64 (×2) Å and 2 Mo at 3.21 Å."}]}, {"charge": -1, "method": "HSE06", "net_spin_μB": 3, "structure": "One Zn lies on a site of Mo, with 6 Se at 2.61 Å.", "largest_moments_μB": ["Mo 0.46", "Mo 0.46", "Mo 0.46", "Mo 0.46", "Mo 0.46", "Mo 0.46", "Zn 0.07"], "Bader_charges_e": ["Zn +0.88"], "one_electron_levels_in_the_gap_eV": {"HSE06": ["0.21 (×2): up, filled, 85% on Se, 10% on Mo, 5% on Zn", "0.25: up, filled, 68% on Mo, 28% on Se", "0.31 (×2): up, filled, 62% on Mo, 36% on Se", "1.67: up, empty, 74% on Mo, 26% on Se", "0.32 (×2): down, filled, 85% on Se, 10% on Mo, 5% on Zn", "1.43 (×2): down, empty, 65% on Mo, 33% on Se", "1.58: down, empty, 71% on Mo, 25% on Se"], "r²SCAN+rVV10 with spin–orbit coupling": ["0.19 (×2): filled", "0.23 (×2): filled", "0.28 (×2): filled", "0.31: filled", "0.90: empty", "0.94: empty", "1.01: empty", "1.27: empty"]}, "charge_correction_eV": 0.75, "nearest_atoms": ["Zn 0.00 0.00 -0.01", "Se 0.00 2.01 -1.66", "Se 1.74 -1.00 1.65", "Se -1.74 -1.01 -1.66", "Se -1.74 -1.00 1.66", "Se 0.00 2.01 1.66", "Se 1.75 -1.01 -1.67", "Mo -1.65 2.95 0.00", "Mo -3.38 -0.04 0.00", "Mo 3.38 -0.04 0.00", "Mo -1.73 -2.91 0.00", "Mo 1.73 -2.91 0.00", "Mo 1.65 2.95 0.00"], "next_states_found": [{"higher_by_eV": {"HSE06": 0.06}, "net_spin_μB": 1, "structure": "One Zn lies on a site of Mo, with 6 Se at 2.61 Å. Its moments are opposed (a broken-symmetry state), so this isn't a true gap between multiplets."}]}, {"charge": -2, "method": "HSE06", "net_spin_μB": 2, "structure": "One Zn lies on a site of Mo, with 6 Se at 2.59 (×4) and 2.62 (×2) Å.", "largest_moments_μB": ["Mo 0.54", "Mo 0.53", "Mo 0.48", "Mo -0.43", "Mo 0.42", "Mo 0.30", "Mo 0.07"], "Bader_charges_e": ["Zn +0.89"], "one_electron_levels_in_the_gap_eV": {"HSE06": ["0.33: up, filled, 85% on Se, 10% on Mo, 5% on Zn", "0.40 (×2): up, filled, 58% on Se, 38% on Mo", "0.43: up, filled, 60% on Mo, 37% on Se", "0.65: up, filled, 66% on Mo, 31% on Se", "1.85: up, empty, 69% on Mo, 30% on Se", "0.39: down, filled, 85% on Se, 10% on Mo, 5% on Zn", "0.45: down, filled, 85% on Se, 10% on Mo, 5% on Zn", "0.70: down, filled, 64% on Mo, 34% on Se", "1.56: down, empty, 68% on Mo, 29% on Se", "1.63: down, empty, 65% on Mo, 32% on Se"], "r²SCAN+rVV10 with spin–orbit coupling": ["0.31: filled", "0.36 (×3): filled", "0.43 (×2): filled", "0.63: filled", "0.69: filled", "1.05: empty", "1.09: empty", "1.42: empty"]}, "charge_correction_eV": 2.96, "nearest_atoms": ["Zn 0.00 0.00 0.00", "Se 1.74 -0.98 1.65", "Se 0.02 2.00 1.65", "Se 1.74 -0.98 -1.65", "Se 0.02 2.00 -1.65", "Se -1.76 -1.01 -1.65", "Se -1.76 -1.01 1.65", "Mo 1.75 -2.88 0.00", "Mo -1.61 2.97 0.00", "Mo 1.71 2.93 0.00", "Mo 3.40 0.00 0.00", "Mo -1.74 -2.91 0.00", "Mo -3.41 -0.08 0.00"], "next_states_found": [{"higher_by_eV": {"HSE06": 0.03}, "net_spin_μB": 0, "structure": "One Zn lies on a site of Mo, with 6 Se at 2.61 Å. Its moments are opposed (a broken-symmetry state), so this isn't a true gap between multiplets."}, {"higher_by_eV": {"HSE06": 0.28}, "net_spin_μB": 4, "structure": "One Zn lies on a site of Mo, with 6 Se at 2.61 Å."}]}], "lowest_neutral_shapes_of_the_search": [{"method": "r²SCAN+rVV10, roughly, in the small cell", "above_the_lowest_eV": 0.0, "net_spin_μB": 2, "structure": "One Zn lies 0.07 Å sideways from a site of Mo, with 6 Se at 2.59 (×4) and 2.63 (×2) Å and 1 Mo at 3.29 Å."}, {"method": "r²SCAN+rVV10, roughly, in the small cell", "above_the_lowest_eV": 0.0, "net_spin_μB": 2, "structure": "One Zn lies 0.50 Å along the normal and 0.15 Å sideways from a site of Mo, with 4 Se at 2.44 (×3) and 2.53 Å and 2 Mo at 3.27 Å. From it, that site's other neighbours are 2 Se at 3.00 and 3.06 Å."}, {"method": "r²SCAN+rVV10, roughly, in the small cell", "above_the_lowest_eV": 0.16, "net_spin_μB": 0, "structure": "One Zn lies 0.61 Å along the normal and 0.28 Å sideways from a site of Mo, with 5 Se at 2.42 (×2), 2.46, 2.66 and 2.68 Å and 2 Mo at 3.17 Å. From it, that site's other neighbours are 1 Se at 3.45 Å."}, {"method": "r²SCAN+rVV10, roughly, in the small cell", "above_the_lowest_eV": 0.19, "net_spin_μB": 0, "structure": "One Zn lies 0.31 Å along the normal and 0.24 Å sideways from a site of Mo, with 5 Se at 2.48 (×2), 2.55, 2.57 and 2.66 Å and 2 Mo at 3.17 Å. From it, that site's other neighbours are 1 Se at 3.10 Å."}], "run_times": ["r²SCAN+rVV10 single point in our DFT code (48 atoms): 16 s on 4 vCPUs (AMD EPYC).", "r²SCAN+rVV10 rough relaxations of the search, up to eight in turn, in our DFT code, 22 runs (48 atoms): 91 to 1,857 s each on 4 vCPUs (AMD EPYC, Intel Xeon).", "relaxations with a learned potential, and not DFT (48 atoms): 7 s on one shared H100.", "relaxations with the learned potential PET-MAD, and not DFT (48 atoms): 65 s on 16 vCPUs (Intel Xeon).", "r²SCAN+rVV10 single point in our DFT code, 6 runs (108 atoms): 37 to 98 s each on 16 vCPUs (AMD EPYC, Intel Xeon).", "r²SCAN+rVV10 relaxation in our DFT code, 18 runs (108 atoms): 72 to 678 s each on 16 vCPUs (AMD EPYC, Intel Xeon).", "HSE06 single point in our DFT code (108 atoms): 18 s on one H200.", "HSE06 relaxation in our DFT code, 18 runs (108 atoms): 17 to 39 s each on one H200.", "HSE06 search for a lower electronic state in our DFT code, 4 runs (108 atoms): 41 to 59 s each on one H200.", "HSE06 search for a lower electronic state in our DFT code (108 atoms): 1,203 s on 32 vCPUs (Intel Xeon).", "r²SCAN+rVV10 search for a lower electronic state in our DFT code, 8 runs (108 atoms): 270 to 1,439 s each on 16 vCPUs (AMD EPYC, Intel Xeon).", "screened hybrid single point in our DFT code (108 atoms): 23 s on one H200.", "screened hybrid single point with a search for a lower electronic state in our DFT code, 4 runs (108 atoms): 95 to 128 s each on one H200.", "rev-vdW-DF2 single point in our DFT code (108 atoms): 30 s on 16 vCPUs (AMD EPYC).", "rev-vdW-DF2 relaxation with a search for a lower electronic state in our DFT code, 4 runs (108 atoms): 153 to 251 s each on 16 vCPUs (AMD EPYC, Intel Xeon).", "r²SCAN+rVV10 spin–orbit single point in our DFT code (108 atoms): 14 s on one H200.", "r²SCAN+rVV10 spin–orbit single point with a search for a lower electronic state in our DFT code, 4 runs (108 atoms): 39 to 48 s each on one H200.", "r²SCAN+rVV10 single point in our DFT code (243 atoms): 17 s on one H200.", "r²SCAN+rVV10 relaxation in our DFT code, 4 runs (243 atoms): 25 to 29 s each on one H200."]}